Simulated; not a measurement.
{"formula": "Gd2Si2O7", "space_group": "C2/m", "property": "lattice thermal conductivity", "of": {"temperature_K": 600}, "method": {"name": "the phonons' Boltzmann equation with three-phonon, four-phonon and isotope scattering but none by spins, and wave-like tunnelling between branches, on forces from r²SCAN", "program": "The DFT code, phono3py 4.13 and FourPhonon 1.3, with our own scripts for the force constants", "known_error": "In our test of r²SCAN near 300 K on 7 crystals with such strongly damped phonons, it was typically a factor of 1.4 from the measured value, and mostly too low. None of those was a metal or a magnet, or held hydrogen."}, "notes": ["The crystal is taken as perfectly ordered, and any mixing of its elements on one kind of site, as in a solid solution, would usually lower the conductivity, and greatly if their masses differ widely.", "The conductivity is a mean over directions, for the perfect lattice as it is at 0 K, whether or not that survives to this temperature.", "The force constants were fitted to the forces in 128 randomly displaced supercells, with Born charges found by perturbation theory with PBEsol, on the crystal as relaxed in that.", "The forces are those of the antiferromagnetic state that was calculated, at 0 K. Heat that the spins carry is left out, and so is their scattering of phonons. That scattering would lower the lattice's part, above all where the spins are disordered. In our test at 300 K, MnF₂, MnO and MnTe, and NiO and Fe₂O₃ with a U, came out at 0.7 to 1.4 times their measured conductivities, but Cr₂O₃ at 3.4 times.", "The strongest bonds set the cubic forces' share, which says little of a loosely held atom.", "The carriers' medians are weighted by the heat that each mode carries, and that of the free path needn't be the product of the other two. These medians follow whichever modes still carry the heat, so more scattering can raise them.", "Branches are counted from the lowest at each wavevector.", "The phonons' mesh has 770 wavevectors, and a listed mode's share of the heat is that of all its equivalent wavevectors together. The modes nearest Γ also stand for the longer waves that the mesh misses, so their shares, and those of the lowest frequencies, depend on the mesh. The four-phonon rates are sampled at random, so the lifetime and share of a mode that is scattered mostly that way can be far off.", "Tunnelling between branches is in the conductivity, and is left out of the shares of the heat and of the medians.", "An element's sites are numbered in the order in which the structure lists them.", "The heat capacity and the diffusivity too are the vibrations' alone.", "Wavevectors q are in the reciprocal axes of the conventional cell. After ≡ comes the shortest equivalent one.", "The remaining notes are on the crystal's structure and ground state.", "The gap in r²SCAN is typically 20 to 30% too narrow, by our tests.", "r²SCAN can choose the wrong magnetic order, or give one to a crystal that really has none."], "caution": "Some of these results are doubtful; see the notes after them.", "structure": {"cell": {"a": 6.979, "b": 9.116, "c": 4.748, "beta": 101.49}, "sites": [["Gd", "4g", 0, 0.3054, 0], ["Si", "4i", 0.2164, 0, 0.4146], ["O", "2c", 0, 0, 0.5], ["O", "4i", 0.3763, 0, 0.7136], ["O", "8j", 0.2358, 0.1469, 0.2257]], "relaxed_in": "r²SCAN", "starting_structure": "a calculated one from the Alexandria database"}, "values": {"conductivity_W_per_m_K": 3.0, "conductivity_by_axis_W_per_m_K": {"a": 4.1, "b": 2.1, "c": 2.9}, "isotopically_pure_conductivity_W_per_m_K": 3.0, "conductivity_in_100_nm_grains_W_per_m_K": 2.5, "conductivity_by_axis_within_one_100_nm_grain_W_per_m_K": {"a": 3.4, "b": 1.7, "c": 2.3}, "frequency_below_which_heat_is_carried_in_100_nm_grains_cm-1": {"50%": 77, "90%": 450}, "percent_of_heat_by_the_lowest_three_branches_in_100_nm_grains": 61, "lattice_thermal_diffusivity_mm2_per_s": 1.1, "isochoric_heat_capacity_MJ_per_m3_K": 2.73, "heat_carriers": {"median_free_path_nm": 10, "median_speed_km_per_s": 3.0, "median_lifetime_ps": 3.3, "percent_of_heat_capacity_that_carries_half_the_heat": 0.89}, "frequency_below_which_heat_is_carried_cm-1": {"50%": 63, "90%": 378}, "percent_of_heat_by_frequency_cm-1": {"0 to 100": 71, "100 to 200": 13, "200 to 300": 3, "300 to 400": 4, "400 to 500": 3, "500 to 600": 2, "over 600": 4}, "percent_of_heat_by_branch": {"1": 24, "2": 28, "3": 17, "4": 7, "5": 3, "6": 2, "7 to 33": 20}, "modes_that_carry_the_most_heat": [{"branch": 3, "at": "q = (0, 0, 1/11)", "equivalent_wavevectors": 2, "frequency_cm-1": 38, "speed_km_per_s": 5.9, "lifetime_ps": 20, "percent_of_heat": 3.3}, {"branch": 1, "at": "q = (1/7, 0, 0)", "equivalent_wavevectors": 2, "frequency_cm-1": 23, "speed_km_per_s": 3.8, "lifetime_ps": 44, "percent_of_heat": 3.2}, {"branch": 1, "at": "q = (0, 1/5, 1/11)", "equivalent_wavevectors": 4, "frequency_cm-1": 24, "speed_km_per_s": 2.8, "lifetime_ps": 34, "percent_of_heat": 2.4}, {"branch": 2, "at": "q = (0, 1/5, 1/11)", "equivalent_wavevectors": 4, "frequency_cm-1": 31, "speed_km_per_s": 4.6, "lifetime_ps": 12, "percent_of_heat": 2.3}, {"branch": 3, "at": "q = (1/7, 0, 0)", "equivalent_wavevectors": 2, "frequency_cm-1": 50, "speed_km_per_s": 7.2, "lifetime_ps": 8.6, "percent_of_heat": 2.3}, {"branch": 2, "at": "q = (0, 0, 1/11)", "equivalent_wavevectors": 2, "frequency_cm-1": 24, "speed_km_per_s": 4.3, "lifetime_ps": 26, "percent_of_heat": 2.3}, {"branch": 2, "at": "q = (0, 1/5, 0)", "equivalent_wavevectors": 2, "frequency_cm-1": 30, "speed_km_per_s": 3.9, "lifetime_ps": 22, "percent_of_heat": 1.9}, {"branch": 2, "at": "q = (1/7, 0, 0)", "equivalent_wavevectors": 2, "frequency_cm-1": 28, "speed_km_per_s": 4.0, "lifetime_ps": 23, "percent_of_heat": 1.9}], "heat_capacity_weighted_anharmonic_linewidth_percent_of_frequency": 4.8, "cubic_forces_at_classical_thermal_displacements_percent_of_harmonic": 19, "four_phonon_percent_of_heat_carrying_phonons_scattering": 25, "tunnelling_percent_of_conductivity": 15}, "ground_state": {"method": "r²SCAN", "program": "dft", "energy_above_hull_meV_per_atom": 9, "magnetic_order": "antiferromagnetic"}, "notes_on_the_results": {"notes": ["The conductivity would be 39% higher without four-phonon scattering, and unchanged in the relaxation-time approximation.", "Our own correction for the longest sound waves, which phono3py's mesh samples poorly, gives 12% of the conductivity.", "The grains' walls are taken to scatter every phonon. The conductivity in grains includes 0.47 W/(m K) of tunnelling, which was calculated again with the walls' scattering added to the modes' widths. The values by axis within one grain include tunnelling.", "Tunnelling isn't calculated again for the mean values without four-phonon scattering and with one isotope of each element, but is held at 0.47 W/(m K).", "By the fitted force constants, the lowest optical mode at Γ is 75 cm⁻¹, moving the atoms mostly along c, with 94% of its kinetic energy on Gd; and the lowest mode of the waves that double the cell, at q = (1, 0, 1/2) ≡ (0, 1, 1/2), is 46 cm⁻¹, with 78% of its kinetic energy on Gd and 22% on O (13% on O3). A mode can be low because its atoms are heavy, so these shares needn't show which atom is held most loosely.", "At 600 K its phonons are strongly damped. Heat then also shifts their frequencies, which is left out, and can change the value by a third or more.", "A separate calculation of its harmonic spectrum, by frozen waves, found no imaginary mode at its own wavevectors.", "The remaining notes are on the crystal's structure and ground state.", "The crystal lies 9 meV per atom above another structure of this formula, a measured one (COD 8103805) in space group P-1."]}, "run_times": {"this_property": ["Drawing of randomly displaced supercells: 2 s on 4 vCPUs (AMD EPYC).", "r²SCAN single point, 104 runs (spin-polarised): from 13 s (55 atoms, 4 k-points) to 35 s (55 atoms, 12 k-points) on 16 vCPUs (AMD EPYC), summing to 34 min.", "r²SCAN single point, 28 runs (spin-polarised): from 25 s (33 atoms, 6 k-points) to 37 s (33 atoms, 9 k-points) on 4 vCPUs (AMD EPYC), summing to 14 min.", "PBEsol single point, 2 runs (11 atoms, spin-polarised): 13 s (75 k-points) and 39 s (288 k-points) on 4 vCPUs (AMD EPYC).", "PBEsol relaxation (11 atoms, 75 k-points, spin-polarised, 5 steps): 9 s on 16 vCPUs (AMD EPYC).", "PBEsol single point with band energies, 2 runs (11 atoms, 288 k-points, spin-polarised): 13 s (bands at 24 k-points) and 22 s (bands at 114 k-points) on 16 vCPUs (AMD EPYC).", "PBEsol DFPT permittivity and Born charges with their ground state (11 atoms, 75 k-points, 144-point k-mesh for the field's response in a reduced basis, 288-point k-mesh for the sum of the electric susceptibility, spin-polarised): 91 s on 16 vCPUs (AMD EPYC).", "phono3py and FourPhonon, phonon Boltzmann transport with three-phonon scattering and randomly sampled four-phonon processes, after a fit of force constants to given forces (11 atoms, 770 three-phonon q-points): 7.3 min on 16 vCPUs (AMD EPYC).", "Together these used 13 vCPU-hours."]}}